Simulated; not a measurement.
{"formula": "Y(SeO3)F", "space_group": "P2_1/m", "property": "electric field gradients and quadrupole couplings", "method": {"name": "r²SCAN", "program": "dft", "known_error": "In our tests on 74 crystals, 83 quadrupole couplings of various elements lay typically 10% from the measured ones, and within 25% four times in five, though small ones can be far off."}, "notes": ["The gradients are for atoms at rest. Vzz is the tensor's principal value of largest size. A coupling is the size of eQVzz/h, for the isotope's tabulated quadrupole moment Q (Stone, IAEA, INDC(NDS)-0833, 2021). A site's number counts its element's sites in the structure's order.", "The remaining notes are on the crystal's structure and ground state.", "A real form can lie above another if it is made at high pressure or temperature. DFT can also misrank two forms, as r²SCAN puts rutile above anatase, and hcp Co above bcc.", "The gap in r²SCAN is typically 20 to 30% too narrow, by our tests."], "caution": "The crystal's structure or ground state is in some doubt; see the notes after the results.", "structure": {"cell": {"a": 4.387, "b": 7.012, "c": 6.562, "beta": 95.68}, "sites": [["Y", "2e", 0.0401, 0.25, 0.1326], ["Se", "2e", 0.8175, 0.25, 0.6482], ["O", "2e", 0.0781, 0.25, 0.4797], ["O", "4f", 0.0566, 0.5741, 0.1808], ["F", "2e", 0.5396, 0.25, 0.1411]], "relaxed_in": "r²SCAN", "starting_structure": "a calculated one from the Materials Project"}, "values": {"sites": {"Y": {"Vzz_1e21_V_per_m2": 0.87, "asymmetry": 0.26}, "Se": {"Vzz_1e21_V_per_m2": -35.5, "asymmetry": 0.16}, "O1": {"Vzz_1e21_V_per_m2": 13.2, "asymmetry": 0.17, "Vzz_axis": "towards a neighbouring Se", "isotope": "17O", "quadrupole_coupling_size_MHz": 8.19, "highest_NQR_line_MHz": 2.44}, "O2": {"Vzz_1e21_V_per_m2": 13.2, "asymmetry": 0.11, "Vzz_axis": "towards a neighbouring Se", "isotope": "17O", "quadrupole_coupling_size_MHz": 8.19, "highest_NQR_line_MHz": 2.45}, "F": {"Vzz_1e21_V_per_m2": 3.45, "asymmetry": 0.27}}}, "ground_state": {"method": "r²SCAN", "program": "dft", "energy_above_hull_meV_per_atom": 11, "magnetic_order": "none"}, "notes_on_the_results": {"notes": ["By Löwdin's projections, O1's p orbital along the axis of Vzz holds 1.41 electrons, and the two across it 1.78 each on average; O2's p orbital along the axis of Vzz holds 1.41 electrons, and the two across it 1.79 each on average. These counts move charge from anions to cations, so they compare only between sites with like neighbours, and to about 0.03 electron. They can explain a change of tens of percent in a gradient, but no smaller one.", "The remaining notes are on the crystal's structure and ground state.", "Another structure of this formula, one from the Materials Project in space group P2_1/c, lies 7 meV per atom below the crystal."]}, "run_times": {"this_property": ["r²SCAN single point with electric field gradients (12 atoms, 192 k-points): 11 s on 4 vCPUs (AMD EPYC).", "r²SCAN single point (12 atoms, 192 k-points): 25 s on 4 vCPUs (Intel Xeon).", "Together these used 2.4 vCPU-minutes."]}}